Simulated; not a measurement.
{"formula": "SrY2F8", "space_group": "C2", "property": "band gap", "method": {"name": "HSE06, without phonons or spin–orbit coupling, but for the values that name the coupling", "program": "dft"}, "caution": "The crystal's structure or ground state is in some doubt; see the notes after the results.", "values": {"band_gap_eV": 8.94, "gap_type": "direct", "valence_top_at": "Γ", "conduction_bottom_at": "Γ", "least_direct_gap_eV": 8.94, "band_gap_with_spin_orbit_eV": 8.94}, "structure": {"cell": {"a": 13.109, "b": 4.208, "c": 5.584, "beta": 112.61}, "sites": [["Sr", "2a", 0, 0, 0], ["Y", "4c", 0.1596, 0.5064, 0.6699], ["F", "4c", 0.0129, 0.4846, 0.2731], ["F", "4c", 0.0982, 0.9902, 0.6778], ["F", "4c", 0.1889, 0.8231, 0.3579], ["F", "4c", 0.1965, 0.3167, 0.0711]], "relaxed_in": "r²SCAN", "starting_structure": "a calculated one from the Alexandria database"}, "ground_state": {"method": "r²SCAN", "program": "dft", "energy_above_hull_meV_per_atom": 61, "band_gap_eV": 7.48, "magnetic_order": "none"}, "notes_on_the_results": {"notes": ["Spin–orbit coupling doesn't change the gap in r²SCAN on this structure, and so is taken not to change HSE06's.", "The remaining notes are on the crystal's structure and ground state.", "Another structure of this formula, one built by analogy with a form of BaY₂F₈, in space group C2/m, lies 38 meV per atom below the crystal."], "on_the_method": {"known_error": "In our tests on 19 halides to which it gave over 6 eV, HSE06 was 2 eV narrower than the measured gap on average."}}, "run_times": {"this_property": ["HSE06 single point with band energies (11 atoms, 50 k-points, bands at 4 k-points): 13 s on 16 vCPUs (Intel Xeon).", "r²SCAN+SOC single point with band energies (11 atoms, 64 k-points, with a search for the band edges over many further k-points): 25 s on 16 vCPUs (Intel Xeon).", "Together these used 10 vCPU-minutes.", "Of these, the runs added for a study of the band edges with spin–orbit coupling (methods run: r²SCAN+SOC) used 6.7 vCPU-minutes.", "A calculation may also rest on runs that weren't added for it."]}}